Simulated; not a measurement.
{"formula": "RuHBrCl6", "space_group": "C2", "property": "altermagnetism and spin splitting", "method": {"name": "r²SCAN+rVV10", "program": "dft", "known_error": "Its classing of a given order agreed with a second analysis for all 137 antiferromagnets in our tests, so it is as sure as the calculated order and structure."}, "notes": ["These values belong to the calculated collinear order, which may well not be the real one, and another order would have others.", "The remaining notes are on the crystal's structure and ground state.", "Without a U, the gap in r²SCAN+rVV10 of a compound with moments on an open d shell can be several times too narrow.", "r²SCAN+rVV10 can choose the wrong magnetic order, or give one to a crystal that really has none."], "caution": "The crystal's structure or ground state is in some doubt; see the notes after the results.", "structure": {"cell": {"a": 6.05, "b": 10.534, "c": 7.187, "beta": 91.69}, "sites": [["Ru", "2a", 0, 0, 0], ["H", "2a", 0, 0.4937, 0], ["Br", "2b", 0, 0.8404, 0.5], ["Cl", "4c", 0.1313, 0.1452, 0.8012], ["Cl", "4c", 0.1403, 0.8322, 0.8146], ["Cl", "4c", 0.16, 0.4923, 0.8322]], "relaxed_in": "r²SCAN+rVV10", "starting_structure": "a calculated one from the Alexandria database"}, "values": {"is_altermagnet": false, "largest_spin_moment_within_a_sphere_μB": 1.19}, "ground_state": {"method": "r²SCAN+rVV10", "program": "dft", "energy_above_hull_meV_per_atom": 43, "magnetic_order": "antiferromagnetic"}, "notes_on_the_results": {"notes": ["In the calculated order, spins are opposed in all of the Ru–Ru pairs at 6.05 Å and in half at 6.07 Å. The real crystal's pattern can be another.", "It isn't an altermagnet, since a translation takes one spin's atoms to the other's, which makes the two spins' bands the same at every k-point. None of the orders that were searched is one.", "The remaining notes are on the crystal's structure and ground state.", "In its magnetic order, a distortion strains the crystal by up to 0.3% and shifts atoms by up to 0.08 Å, which is averaged out in the structure that is given.", "The ground state leaves out spin–orbit coupling, which is strong on Ru, and can change or remove the moments, and with them the order and any gap."]}}